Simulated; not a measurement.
{"formula": "Ca2PdGe3", "space_group": "Fmmm", "property": "Bader charges", "method": {"name": "r²SCAN, with Bader's analysis of the density", "program": "our DFT code", "known_error": "In our tests on over 100 crystals, our DFT code's and VASP's mean charges of an element differed by 0.01 e in the median, and by about 0.3 e at most, in perchlorates, where our DFT code's match a calculation with all the electrons."}, "notes": ["A Bader charge is not an oxidation state: in a salt it's usually smaller, and in an alloy it also counts how the atoms share the space.", "Our own script averages the atoms' charges, and gives any maximum of the density on a bond between two like atoms of a non-metal or metalloid to those atoms.", "Electrons between the atoms, as in an electride, count as an atom's unless the density has a maximum there."], "values": {"mean_charges_e": {"Ca": 1.43, "Pd": -0.95, "Ge": -0.64}, "mean_basin_volumes_Å3": {"Ca": 14.3, "Pd": 26.3, "Ge": 25.7}}, "structure": {"cell": {"a": 8.498, "b": 8.467, "c": 14.672}, "sites": [["Ca", "8f", 0.25, 0.25, 0.25], ["Ca", "8g", 0.2448, 0, 0], ["Pd", "8i", 0, 0, 0.1673], ["Ge", "8i", 0, 0, 0.3331], ["Ge", "16m", 0, 0.2496, 0.0835]], "relaxed_in": "r²SCAN", "starting_structure": "a calculated one from the Alexandria database"}, "ground_state": {"method": "r²SCAN", "program": "our DFT code", "energy_above_hull_meV_per_atom": 16, "magnetic_order": "none"}, "notes_on_the_results": {"notes": ["The remaining notes are on the crystal's structure and ground state.", "The crystal lies 16 meV per atom above another structure of this formula, in space group P6/mmm."]}, "run_times": {"this_property": ["Our DFT code, r²SCAN single point with Bader charges (12 atoms, 360 k-points): 29 s on 16 vCPUs (Intel Xeon)."]}}